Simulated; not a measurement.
{"film": "phosphosilicate glass with one P to eight Si", "guest": "Au", "charge": "+1", "method": "Plane-wave PAW DFT in our DFT code, at Γ, in fixed periodic cells with one added atom of the guest. Many starts were proposed by a learned potential, and r²SCAN found every structure here, with a cutoff of 330 eV, coarse grids and a held total spin. Energies are single points at those structures, with a free spin and the program's search for lower electronic states, in r²SCAN, r²SCAN+rVV10 and PBEsol at 570 eV, and in HSE06 and DD-PBE0 at 510 eV. (The cutoffs are smooth, and the program's warnings quote their upper ends, 10% higher.) Another method may prefer another site, spin or path than r²SCAN's. DD-PBE0 is PBE0 with 1/ε∞ of exact exchange, here 0.46. A full shell with a wide gap was tested for a magnetic state only in r²SCAN. There is no spin–orbit coupling, and no thermal or zero-point term. A cell's highest filled and lowest empty Kohn–Sham levels are given where they lie at the guest, shifted for its images, which can put them outside the gap.", "cells": "The film is modelled by 5 periodic cells, with no surface, which were chosen from 12 for a low energy and a wide gap. Each was built from chosen groups, with no dangling bond, by Wooten, Winer and Weaire's bond switching on our own rough springs, at a chosen 2.2 g/cm³, so its chemistry is assumed, and a deposited film has more defects. The learned potential PET-MAD-S 1.6 then relaxed each, with or without a brief anneal, and kept whichever of 50 or more local disturbances lowered it, and r²SCAN+rVV10 relaxed it to zero stress. This record uses 3 of them.", "check_against_measurements": "r²SCAN's barrier of Cu⁺ is twice a tracer's 0.5 eV in a CVD glass with 4% P (Gupta et al., Appl. Phys. Lett., 1992), whose prefactor is too low for a hop in the bulk. In the method's main check, which it missed, singly charged ions' barriers in SiO₂ and As₂Se₃ were about a quarter too low.", "known_errors": "Cells' barriers scatter by a median 21% of their mean. A missed chain leaves a barrier too high, and a missed site too low. Searched twice as hard from another seed, 11 barriers under 2.8 eV moved by a mean of 7% (37% at worst). Higher ones are usually too high: 11 moved by a mean of 12% (39% at worst), mostly downwards. The RPA, at r²SCAN's structures, differed from 113 full shells' barriers by a mean of 4%, and VASP's r²SCAN from 14 barriers by 1%. In cells four times as large, 9 barriers at charge +1 moved by a mean of 1.4%, and 3 other saddles weren't found again. Real films have rarer and deeper traps, and other defects, than a few small cells do.", "film_alone": {"atoms_in_a_cell": {"Si": 32, "P": 4, "O": 74}, "density_g_per_cm3": 2.31, "r²SCAN_permittivity_at_Γ_as_a_median_of_three_cells": {"static": 4.0, "optical": 2.19}, "gap_at_Γ_eV": {"r²SCAN": 6.0, "r²SCAN+rVV10": 5.88, "PBEsol": 5.3, "HSE06": 7.1, "DD-PBE0": 10.04}}, "definitions": "A cell's barrier is the highest top on the lowest chain of hops found that takes the guest from its lowest site to a site at least 10 Å away, and counts from the lowest site. The search, in r²SCAN, pulled the guest from the low sites in many directions, ran elastic bands between some of them, converged the saddles that mattered, and relaxed to both sides of each. The other methods were run only at the first site and r²SCAN's one or two highest tops, so they can miss their own highest. It's that atom's own barrier, with no field and no other defect. The charge is the whole cell's, and the barrier has no correction for its images. The film's strain energy is that of its atoms as they stand, with the guest taken away, over the untouched film. Its lasting change compares the last site with the first, each emptied and relaxed. Two of the film's atoms count as bonded up to 0.33 Å over their covalent radii's sum, unless both are Si, Ge, B or P and they share two or more N, O or C neighbours. A bond is listed as broken or made only if their distance also changes by over 0.5 Å, and a metal's contacts with metals, Si or Ge aren't listed.", "this_charge's_mean_energy_over_the_stablest_at_mid-gap_eV": {"r²SCAN": 0.0, "HSE06": 0.0}, "mean_barrier_eV": {"r²SCAN": 1.34, "r²SCAN+rVV10": 1.34, "PBEsol": 1.33, "HSE06": 1.35, "DD-PBE0": 1.34}, "methods_spread_percent_of_r²SCAN's": 1, "methods_agree_on_the_cells'_order": true, "rates": {"about": "log₁₀ of the rate a second of such a move, from each method's mean barrier, with an assumed prefactor of 10¹³ a second, no field, and the film and the charge unchanged. An error of 0.2 eV is 1.5 powers of ten at 400 °C.", "100 °C": {"r²SCAN": -5.1, "r²SCAN+rVV10": -5.1, "PBEsol": -5.0, "HSE06": -5.2, "DD-PBE0": -5.1, "r²SCAN's_slowest_and_fastest_cells": [-9.9, -0.5]}, "400 °C": {"r²SCAN": 3.0, "r²SCAN+rVV10": 3.0, "PBEsol": 3.0, "HSE06": 2.9, "DD-PBE0": 3.0, "r²SCAN's_slowest_and_fastest_cells": [0.3, 5.5]}}, "by_cell": {"cell 1": {"search": "277 pulls and 4 bands met 38 sites and 11 converged saddles, in 4,579 force calls, of which the last 3,645 gained little or nothing.", "barrier_eV": {"r²SCAN": 1.0, "r²SCAN+rVV10": 0.98, "PBEsol": 1.03, "HSE06": 1.01, "DD-PBE0": 1.0}, "r²SCAN": {"lowest_site": {"film's_bonds_changed": "none", "neighbours_Å": "O 1.99, O 2.06", "guest's_Bader_charge_e": 0.53, "cell's_moment_μB": 0, "highest_filled_level": {"over_the_film's_valence_edge_eV": -0.57, "share_on_the_guest": 0.75}, "lowest_empty_level": {"over_the_film's_valence_edge_eV": 4.4, "share_on_the_guest": 0.36}, "film's_strain_energy_eV": 0.74, "atoms_within_3.6_Å_of_the_guest_xyz": "O 1.53 0.10 -1.28; O -1.49 0.09 1.42; P 1.33 1.15 -2.34; Si -0.77 0.73 2.79; Si -2.48 -1.28 1.23; O 0.67 0.07 3.01; O 0.66 2.46 -1.85; O -2.90 -1.45 -0.32; O 2.45 -1.34 1.73; O 0.97 3.10 0.62; O -0.53 2.30 2.42; O -1.53 -2.40 1.84; O 0.39 0.69 -3.46"}, "highest_top": {"distance_from_the_lowest_site_Å": 4.8, "film's_bonds_changed_since_then": "none", "neighbours_Å": "O 2.09, O 2.21", "guest's_Bader_charge_e": 0.59, "cell's_moment_μB": 0, "highest_filled_level": {"over_the_film's_valence_edge_eV": -0.39, "share_on_the_guest": 0.67}, "lowest_empty_level": {"over_the_film's_valence_edge_eV": 3.44, "share_on_the_guest": 0.51}, "film's_strain_energy_eV": 0.67, "atoms_within_3.6_Å_of_the_guest_xyz": "O 1.66 1.09 -0.63; O -2.21 0.03 -0.12; O -1.27 -1.96 1.42; O -1.40 0.61 2.29; Si -2.68 0.68 1.32; O -1.57 -1.86 -1.89; Si -2.64 -0.70 -1.52; Si 2.20 2.22 0.48; O 1.25 -0.24 -2.90; Si 2.21 0.83 -2.19; O 0.91 3.06 0.95; O 1.09 0.18 3.14"}, "hops": [{"top_eV": 0.52, "neighbours_at_the_top_Å": "O 2.05, O 2.42", "next_site_eV": 0.09, "neighbours_there_Å": "O 2.08, O 2.27", "guest_moves_Å": 2.1, "film's_largest_move_Å": 0.7, "lesser_sites_passed": 1}, {"top_eV": 0.97, "neighbours_at_the_top_Å": "O 2.15, O 2.15", "next_site_eV": 0.69, "neighbours_there_Å": "O 2.01, O 2.03", "guest_moves_Å": 2.1, "film's_largest_move_Å": 0.4}, {"top_eV": 1.0, "neighbours_at_the_top_Å": "O 2.09, O 2.21", "next_site_eV": 0.46, "neighbours_there_Å": "O 2.13, O 2.15", "guest_moves_Å": 1.7, "film's_largest_move_Å": 0.6}, {"top_eV": 0.83, "neighbours_at_the_top_Å": "O 2.39, O 2.48, O 2.52", "next_site_eV": 0.48, "neighbours_there_Å": "O 2.12, O 2.26", "guest_moves_Å": 1.4, "film's_largest_move_Å": 0.8}, {"top_eV": 0.78, "neighbours_at_the_top_Å": "O 2.11", "next_site_eV": 0.33, "neighbours_there_Å": "O 2.04, O 2.15", "guest_moves_Å": 1.3, "film's_largest_move_Å": 0.8}, {"top_eV": 0.77, "neighbours_at_the_top_Å": "O 2.13", "next_site_eV": 0.44, "neighbours_there_Å": "O 2.03, O 2.09", "guest_moves_Å": 2.9, "film's_largest_move_Å": 0.7, "lesser_sites_passed": 1}], "film's_bonds_changed_at_the_end": "none", "lasting_change_in_the_film_eV": 0.0}}, "cell 2": {"search": "211 pulls and 8 bands met 65 sites and 11 converged saddles, in 4,449 force calls, of which the last 3,697 gained little or nothing.", "barrier_eV": {"r²SCAN": 1.7, "r²SCAN+rVV10": 1.68, "PBEsol": 1.69, "HSE06": 1.8, "DD-PBE0": 1.72}, "r²SCAN": {"lowest_site": {"film's_bonds_changed": "none", "neighbours_Å": "O 2.04, O 2.11", "guest's_Bader_charge_e": 0.57, "cell's_moment_μB": 0, "highest_filled_level": {"over_the_film's_valence_edge_eV": -0.48, "share_on_the_guest": 0.79}, "lowest_empty_level": {"over_the_film's_valence_edge_eV": 4.11, "share_on_the_guest": 0.44}, "film's_strain_energy_eV": 0.63, "atoms_within_3.6_Å_of_the_guest_xyz": "O 1.80 -0.89 0.38; O -1.90 0.87 -0.33; P 1.89 -2.25 1.02; Si -3.12 0.04 0.47; O 0.59 -2.54 1.80; Si -2.01 1.88 -1.68; O -0.63 2.68 -1.70; O -3.04 -1.51 -0.03; O 0.95 3.00 1.49; O -2.93 0.23 2.05"}, "highest_top": {"distance_from_the_lowest_site_Å": 7.8, "film's_bonds_changed_since_then": "none", "neighbours_Å": "O 2.12, O 2.35, O 2.39, O 2.62", "guest's_Bader_charge_e": 0.55, "cell's_moment_μB": 0, "highest_filled_level": {"over_the_film's_valence_edge_eV": 0.07, "share_on_the_guest": 0.63}, "lowest_empty_level": {"over_the_film's_valence_edge_eV": 3.42, "share_on_the_guest": 0.46}, "film's_strain_energy_eV": 0.69, "atoms_within_3.6_Å_of_the_guest_xyz": "O 0.93 1.68 0.90; O -2.34 0.20 0.10; O 0.03 -1.94 -1.40; O 0.61 0.30 -2.52; Si 1.20 -1.17 -2.27; P -2.51 -1.08 0.82; O -1.56 -1.23 2.07; O 2.51 -1.15 -1.30; Si -0.07 2.38 2.04; Si 1.81 2.58 -0.20; O -2.19 -2.35 -0.05; Si -0.67 -0.34 3.13; O -0.87 1.25 2.87; O 0.95 -0.54 3.08; Si -1.52 -2.48 -1.55; O 1.02 2.73 -1.57; Si 0.50 1.88 -2.85"}, "hops": [{"top_eV": 0.52, "neighbours_at_the_top_Å": "O 2.10, O 2.52", "next_site_eV": 0.17, "neighbours_there_Å": "O 2.02, O 2.13", "guest_moves_Å": 1.7, "film's_largest_move_Å": 0.4, "lesser_sites_passed": 1}, {"top_eV": 1.58, "neighbours_at_the_top_Å": "O 2.12, O 2.38, O 2.44", "next_site_eV": 0.91, "neighbours_there_Å": "O 2.05, O 2.07", "guest_moves_Å": 4.6, "film's_largest_move_Å": 0.4, "lesser_sites_passed": 2}, {"top_eV": 1.53, "neighbours_at_the_top_Å": "O 2.28, O 2.31", "next_site_eV": 1.34, "neighbours_there_Å": "O 2.18, O 2.21", "guest_moves_Å": 2.0, "film's_largest_move_Å": 0.4, "lesser_sites_passed": 1}, {"top_eV": 1.69, "neighbours_at_the_top_Å": "O 2.29, O 2.47, O 2.55", "next_site_eV": 1.05, "neighbours_there_Å": "O 2.12, O 2.14", "guest_moves_Å": 2.2, "film's_largest_move_Å": 0.3, "lesser_sites_passed": 1}, {"top_eV": 1.7, "neighbours_at_the_top_Å": "O 2.12, O 2.35, O 2.39, O 2.62", "next_site_eV": 0.3, "neighbours_there_Å": "O 1.99, O 2.10", "guest_moves_Å": 5.0, "film's_largest_move_Å": 0.6, "lesser_sites_passed": 2}, {"top_eV": 0.79, "neighbours_at_the_top_Å": "O 2.01, O 2.40, O 2.45", "next_site_eV": 0.5, "neighbours_there_Å": "O 2.01, O 2.12", "guest_moves_Å": 1.3, "film's_largest_move_Å": 0.3}], "film's_bonds_changed_at_the_end": "none", "lasting_change_in_the_film_eV": 0.0}}, "cell 3": {"search": "406 pulls and 16 bands met 118 sites and 38 converged saddles, in 11,484 force calls, of which the last 3,694 gained little or nothing.", "barrier_eV": {"r²SCAN": 1.32, "r²SCAN+rVV10": 1.36, "PBEsol": 1.28, "HSE06": 1.23, "DD-PBE0": 1.31}, "r²SCAN": {"lowest_site": {"film's_bonds_changed": {"broken": {"Si–O": 1}, "made": {"Si–O": 1}}, "neighbours_Å": "O 2.06, O 2.15", "guest's_Bader_charge_e": 0.61, "cell's_moment_μB": 0, "highest_filled_level": {"over_the_film's_valence_edge_eV": 0.39, "share_on_the_guest": 0.74}, "lowest_empty_level": {"over_the_film's_valence_edge_eV": 4.45, "share_on_the_guest": 0.35}, "film's_strain_energy_eV": 0.56, "atoms_within_3.6_Å_of_the_guest_xyz": "O -0.36 0.28 2.01; O 0.20 -0.16 -2.13; O -0.88 -2.76 0.43; O 0.42 2.88 0.34; O 2.27 1.29 -1.35; O 2.55 0.23 1.60; Si 1.36 0.97 -2.64; P -0.32 -0.77 3.07; O -2.91 -1.08 0.89; O -2.15 2.41 -0.02; Si -1.05 -0.92 -2.95; O -2.45 -0.65 -2.19; Si -2.08 -2.35 1.42; O 1.88 -2.90 0.32"}, "highest_top": {"distance_from_the_lowest_site_Å": 9.3, "film's_bonds_changed_since_then": {"broken": {"Si–O": 1}, "made": {"Si–O": 1}}, "neighbours_Å": "O 2.20, O 2.22", "guest's_Bader_charge_e": 0.6, "cell's_moment_μB": 0, "highest_filled_level": {"over_the_film's_valence_edge_eV": 0.03, "share_on_the_guest": 0.69}, "lowest_empty_level": {"over_the_film's_valence_edge_eV": 3.17, "share_on_the_guest": 0.53}, "film's_strain_energy_eV": 0.77, "atoms_within_3.6_Å_of_the_guest_xyz": "O 1.16 1.80 -0.50; O -0.79 -0.27 2.06; O 0.24 0.82 -2.61; P 1.52 1.40 -1.89; Si -1.40 1.27 2.19; O 2.46 -1.58 -0.06; O -2.31 1.55 0.93; O -1.63 -1.72 -2.06; O 1.53 -1.59 2.26; O 2.56 0.27 -2.00; Si 0.20 -1.17 3.04; O -0.31 2.42 2.27"}, "hops": [{"top_eV": 1.09, "neighbours_at_the_top_Å": "O 2.05, O 2.13", "next_site_eV": 0.12, "neighbours_there_Å": "O 2.05, O 2.13", "guest_moves_Å": 0.1, "film's_largest_move_Å": 2.3}, {"top_eV": 0.94, "neighbours_at_the_top_Å": "O 2.03, O 2.31", "next_site_eV": 0.5, "neighbours_there_Å": "O 1.97, O 2.05", "guest_moves_Å": 2.6, "film's_largest_move_Å": 0.5, "lesser_sites_passed": 1}, {"top_eV": 1.03, "neighbours_at_the_top_Å": "O 2.14, O 2.27", "next_site_eV": 0.83, "neighbours_there_Å": "O 2.21, O 2.21, O 2.61", "guest_moves_Å": 1.9, "film's_largest_move_Å": 0.8}, {"top_eV": 1.31, "neighbours_at_the_top_Å": "O 2.22, O 2.23", "next_site_eV": 0.21, "neighbours_there_Å": "O 2.16, O 2.16", "guest_moves_Å": 3.8, "film's_largest_move_Å": 1.2, "lesser_sites_passed": 3}, {"top_eV": 0.58, "neighbours_at_the_top_Å": "O 2.11, O 2.40", "next_site_eV": 0.03, "neighbours_there_Å": "O 2.04, O 2.12", "guest_moves_Å": 1.8, "film's_largest_move_Å": 1.1}, {"top_eV": 1.32, "neighbours_at_the_top_Å": "O 2.20, O 2.22", "next_site_eV": 0.76, "neighbours_there_Å": "O 1.99, O 2.06", "guest_moves_Å": 2.8, "film's_largest_move_Å": 0.9}], "film's_bonds_changed_at_the_end": {"broken": {"Si–O": 1}, "made": {"Si–O": 1}}, "lasting_change_in_the_film_eV": -0.07}}}, "run_times": ["further relaxations at one charge, in r²SCAN at the searches' cutoff, in our DFT code, 3 runs (111 atoms): 54 to 62 s each on one H100.", "a stretch of the search for hops, in r²SCAN at the searches' cutoff, in our DFT code, 3 runs (111 atoms): 517 to 1,265 s each on one H100.", "single points in r²SCAN, with the search for lower states, in our DFT code, 10 runs (110 to 111 atoms): 41 to 552 s each on 8 vCPUs (AMD EPYC 9755).", "single points in r²SCAN, then r²SCAN+rVV10, then PBEsol, with the search for lower states, in our DFT code, 9 runs (111 atoms): 105 to 143 s each on 8 vCPUs (AMD EPYC 9755).", "single points in HSE06, then DD-PBE0, with the search for lower states, in our DFT code, 2 runs (111 atoms): 227 to 251 s each on 16 vCPUs (AMD EPYC 9755, Intel Xeon 6975P-C).", "single points in HSE06, then DD-PBE0, with the search for lower states, in our DFT code, 7 runs (111 atoms): 16 to 25 s each on one H100.", "relaxations of the film with the guest taken out, in r²SCAN at the searches' cutoff, in our DFT code, 3 runs (110 atoms): 157 to 175 s each on 4 vCPUs (AMD EPYC 9755)."]}